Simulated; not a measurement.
{"conductor": "MoSi2 (C11b)", "space_group": "I4/mmm (139)", "shape": "a free-standing (101) film with both faces ending in Si that, as cut, lies 0.99 Å above the next layer, of Mo", "atoms_in_the_bare_cut's_repeat": "Mo2Si4", "cover_on_the_upper_face": "O", "nominal_thickness_nm_at_r²SCAN's_lattice": 0.59, "series": ["The (101) films of MoSi2 (C11b) with both faces ending in Si that, as cut, lies 0.99 Å above the next layer, of Mo, with O on the upper face", "Covers on the 0.59 nm (101) film of MoSi2 (C11b) with both faces ending in Si that, as cut, lies 0.99 Å above the next layer, of Mo"], "about": "The ballistic conductance counts the channels that are open along the current, with the atoms at rest. It's the most that this perfect periodic structure could pass, with ideal contacts, and isn't a resistivity: a real line conducts far less once it's longer than a mean free path, and roughness can scatter its surface's states most.", "method": "Plane-wave PAW DFT in VASP, in r²SCAN, PBEsol and RPBE, at 450 eV, with the datasets O, Si and Mo_pv, about 13 Å of vacuum and no dipole correction. The structure is r²SCAN's, and in PBEsol and RPBE it's scaled evenly to that method's own bulk volume, without being relaxed again. The self-consistent run, which gives the work function, has a Gaussian smearing of 0.06 eV, and k-points that span 60 Å or more. In its fixed potential we took the bands and their slopes at 2116 k-points in r²SCAN, on a mesh that is 3 times as fine near the Fermi level. Our own script then continued each level linearly across its cell of that mesh, found the chemical potential at 300 K, and averaged the number of open channels over the electrons' energies. The bulk's values are calculated likewise, along the same direction. The nominal thickness is that of a layer that holds the conductor's atoms at the bulk's mean volume for an atom. The adsorption energy is over the bare film and half of a molecule of O2, at 0 K and with no zero-point energy, so a negative one binds. 1 fΩ m² is 10⁻¹⁵ Ω m², and one quantum is 77.5 µS.", "structure_found_by": "It's a flat cut through the crystal. It keeps r²SCAN's bulk lattice along its plane, in the shortest repeat. PBEsol relaxed all its atoms, both as cut and from a shaken start with no symmetry. The shaken one ended no lower, to within 4 meV, so r²SCAN then relaxed the other. Longer repeats and other packings weren't searched, so it needn't be the lowest form, and a real film might reconstruct or break up. One O atom in each repeat was then set on the upper face at 6 places in turn, and the whole film was shaken and relaxed in PBEsol. Those ended up to 0.24 eV apart, and r²SCAN relaxed the lowest, in any symmetry that it nearly had and that cost it no energy. It did the same for the next that was over 0.02 eV higher, and this is the lower of the two. Other coverages, other orders and starts beneath the face weren't tried. The cover has one atom in each repeat of the bare film, or 7.4 per nm². It's perfectly ordered, so it changes the bands but scatters nothing. Its atoms lie 3.2 Å apart, in rows that are 4.2 Å apart and run at 0° to [010] and 69° to [1-1-1]. r²SCAN's relaxation has 0.1 eV of smearing, and k-points that span 40 Å or more. With those it also tried a start with parallel moments and one with mixed signs. No moment of 0.1 μB stayed that lowers the cell by 3 meV, so the final runs start with no spin.", "tests": "Our sums gave free electrons' exact conductance within 1% in one, two and three dimensions, but they can miscount at a node or a small gap, usually upwards, unless the mesh there is very fine. Several metals' bulk conductances are within about 1% of those that a second code, our DFT code, gave by another method, and CoSi's and CuAl2's within 3%. A finer mesh moved most tested bulks' by at most about 1%. In seven films, of Cu, Ru, Mo, NiAl, MoP, CoSi and NbAs, a cutoff of 600 eV, 5 Å more vacuum, denser k-points or a finer mesh for the bands moved r²SCAN's conductance by at most 1.1%, its excess energy by 0.4% and its work function by 0.03 eV (0.7%). ", "lab_check": "The conductance hasn't been checked against measurements. The work functions missed our check, on 24 clean faces of ten elements, in films of 1.5 nm or more, against Derry, Kern and Worth's recommended values (as arXiv:1902.07811 quotes them). On average r²SCAN's were 0.28 eV (5.9%) off, PBEsol's 0.20 eV (4.2%) and RPBE's 0.41 eV (8.7%), mostly too low, where our mark was 5%. Their changes between faces were 38 to 43% off, against a mark of 35%, though about 89% had the right sign.", "results": {"r²SCAN": {"ballistic_conductance_along": {"[010]": {"in_quanta_of_2e2_over_h_per_nm_of_width": 4.77, "per_area_of_the_cross_section_per_fOhm_m2": 0.623, "the_bulk's_per_fOhm_m2": 0.108, "over_the_bulk's": 5.76, "over_the_bare_film's": 0.957, "quanta_with_the_chemical_potential_shifted_by_eV": {"-0.2": 4.75, "-0.1": 6.15, "+0.1": 4.16, "+0.2": 3.39}, "conductivity_over_the_bulk's_if_all_states_had_one_lifetime": 2.86}, "[1-1-1]": {"in_quanta_of_2e2_over_h_per_nm_of_width": 3.1, "per_area_of_the_cross_section_per_fOhm_m2": 0.405, "the_bulk's_per_fOhm_m2": 0.135, "over_the_bulk's": 2.99, "over_the_bare_film's": 0.669, "quanta_with_the_chemical_potential_shifted_by_eV": {"-0.2": 3.42, "-0.1": 4.44, "+0.1": 2.76, "+0.2": 2.89}, "conductivity_over_the_bulk's_if_all_states_had_one_lifetime": 0.961}}, "density_of_states_at_the_chemical_potential_per_eV_and_atom_of_the_conductor": 0.716, "the_bulk's_density_of_states": 0.0679, "mean_of_the_two_faces'_work_functions_eV": 5.79, "adsorption_energy_eV_per_atom": -3.26}, "PBEsol": {"lengths_scaled_by": 0.9975, "ballistic_conductance_along": {"[010]": {"in_quanta_of_2e2_over_h_per_nm_of_width": 5.09, "per_area_of_the_cross_section_per_fOhm_m2": 0.667, "the_bulk's_per_fOhm_m2": 0.118, "over_the_bulk's": 5.67, "over_the_bare_film's": 0.991, "quanta_with_the_chemical_potential_shifted_by_eV": {"-0.2": 4.53, "-0.1": 6.33, "+0.1": 4.24, "+0.2": 3.29}, "conductivity_over_the_bulk's_if_all_states_had_one_lifetime": 2.8}, "[1-1-1]": {"in_quanta_of_2e2_over_h_per_nm_of_width": 3.31, "per_area_of_the_cross_section_per_fOhm_m2": 0.434, "the_bulk's_per_fOhm_m2": 0.156, "over_the_bulk's": 2.79, "over_the_bare_film's": 0.731, "quanta_with_the_chemical_potential_shifted_by_eV": {"-0.2": 3.44, "-0.1": 4.7, "+0.1": 2.82, "+0.2": 2.91}, "conductivity_over_the_bulk's_if_all_states_had_one_lifetime": 0.902}}, "density_of_states_at_the_chemical_potential_per_eV_and_atom_of_the_conductor": 0.801, "the_bulk's_density_of_states": 0.0801, "mean_of_the_two_faces'_work_functions_eV": 5.69, "adsorption_energy_eV_per_atom": -3.25}, "RPBE": {"lengths_scaled_by": 1.0085, "ballistic_conductance_along": {"[010]": {"in_quanta_of_2e2_over_h_per_nm_of_width": 4.92, "per_area_of_the_cross_section_per_fOhm_m2": 0.638, "the_bulk's_per_fOhm_m2": 0.112, "over_the_bulk's": 5.71, "over_the_bare_film's": 0.995, "quanta_with_the_chemical_potential_shifted_by_eV": {"-0.2": 4.41, "-0.1": 6.15, "+0.1": 4.11, "+0.2": 3.13}, "conductivity_over_the_bulk's_if_all_states_had_one_lifetime": 2.82}, "[1-1-1]": {"in_quanta_of_2e2_over_h_per_nm_of_width": 3.24, "per_area_of_the_cross_section_per_fOhm_m2": 0.419, "the_bulk's_per_fOhm_m2": 0.145, "over_the_bulk's": 2.89, "over_the_bare_film's": 0.705, "quanta_with_the_chemical_potential_shifted_by_eV": {"-0.2": 3.5, "-0.1": 4.49, "+0.1": 2.81, "+0.2": 2.87}, "conductivity_over_the_bulk's_if_all_states_had_one_lifetime": 0.926}}, "density_of_states_at_the_chemical_potential_per_eV_and_atom_of_the_conductor": 0.825, "the_bulk's_density_of_states": 0.0802, "mean_of_the_two_faces'_work_functions_eV": 5.55, "adsorption_energy_eV_per_atom": -2.88}}, "agreement_on_the_conductance_per_area": {"[010]": {"range_across_methods_as_percent_of_their_mean": 7, "it_is": "above the bulk's in every method"}, "[1-1-1]": {"range_across_methods_as_percent_of_their_mean": 7, "it_is": "above the bulk's in every method"}}, "inside_the_film": {"about": "In r²SCAN. The shares of the conductance along [010] weigh each state by its projections on the atoms' spheres, which favour d orbitals.", "layers": 6, "spacings_of_the_top_layers_in_the_bulk_and_here_A": [[0.994, 0.999], [0.994, 0.947], [0.976, 0.999]], "the_cover": {"atoms_per_nm2": 7.4, "height_over_the_conductor's_highest_atom_A": 0.82, "bonds_within_1.25_times_its_shortest_A": {"Si": [1.61]}, "percent_of_the_conductance": 7.9}, "percent_of_the_conductance_by_layer_from_the_top": [["Si", 5.1], ["Mo", 41.4], ["Si", 2.2], ["Si", 2.8], ["Mo", 36.4], ["Si", 4.3]]}, "structure_in_r²SCAN": {"repeat_A": [[3.2033, 0.0, 0.0], [1.6017, 4.2253, 0.0]], "currents'_directions": {"[010]": [1.0, 0.0, 0.0], "[1-1-1]": [0.354, 0.935, 0.0]}, "atoms_A": [["Si", 1.623, 2.803, 7.688], ["Mo", 1.623, 5.244, 8.526], ["Si", 3.225, 3.508, 9.467], ["Si", 3.225, 5.963, 10.465], ["Mo", 1.623, 4.191, 11.412], ["Si", 0.022, 2.426, 12.411], ["O", 0.022, 1.036, 13.23]]}, "run_times": ["r²SCAN relaxation of a bulk crystal, in VASP, 2 runs (3 atoms): 66 to 120 s each on 16 vCPUs (AMD EPYC).", "r²SCAN bands of a bulk crystal, in VASP (3 atoms): 1,870 s on 32 vCPUs (AMD EPYC).", "PBEsol relaxation of a bulk crystal, in VASP, 2 runs (3 atoms): 22 to 82 s each on 16 vCPUs (AMD EPYC).", "PBEsol bands of a bulk crystal, in VASP (3 atoms): 636 s on 32 vCPUs (AMD EPYC).", "RPBE relaxation of a bulk crystal, in VASP, 2 runs (3 atoms): 21 to 88 s each on 16 vCPUs (AMD EPYC).", "RPBE bands of a bulk crystal, in VASP (3 atoms): 575 s on 32 vCPUs (AMD EPYC).", "PBEsol relaxation of a film, in VASP, 10 runs (6 to 7 atoms): 31 to 915 s each on 16 vCPUs (AMD EPYC, Intel Xeon).", "r²SCAN relaxation of a film, in VASP, 4 runs (6 to 7 atoms): 280 to 650 s each on 16 vCPUs (AMD EPYC).", "r²SCAN single point of a film, in VASP, 7 runs (6 to 7 atoms): 106 to 386 s each on 16 vCPUs (AMD EPYC, Intel Xeon).", "r²SCAN bands of a film, in VASP, 2 runs (6 to 7 atoms): 7,575 to 7,673 s each on 16 vCPUs (AMD EPYC).", "r²SCAN single point of a bulk crystal, in VASP (3 atoms): 421 s on 16 vCPUs (AMD EPYC).", "PBEsol bands of a film, in VASP, 2 runs (6 to 7 atoms): 2,209 to 2,224 s each on 16 vCPUs (AMD EPYC, Intel Xeon).", "PBEsol single point of a bulk crystal, in VASP (3 atoms): 301 s on 16 vCPUs (AMD EPYC).", "RPBE bands of a film, in VASP, 2 runs (6 to 7 atoms): 2,057 to 2,345 s each on 16 vCPUs (Intel Xeon).", "RPBE single point of a bulk crystal, in VASP (3 atoms): 312 s on 16 vCPUs (AMD EPYC).", "r²SCAN relaxation of a molecule, in VASP, 2 runs (2 atoms): 24 to 63 s each on 16 vCPUs (AMD EPYC).", "r²SCAN single point of a molecule, in VASP (2 atoms): 34 s on 16 vCPUs (AMD EPYC).", "PBEsol single point of a film, in VASP (6 atoms): 51 s on 16 vCPUs (Intel Xeon).", "PBEsol relaxation of a molecule, in VASP, 2 runs (2 atoms): 14 to 30 s each on 16 vCPUs (AMD EPYC).", "PBEsol single point of a molecule, in VASP (2 atoms): 14 s on 16 vCPUs (AMD EPYC).", "RPBE single point of a film, in VASP (6 atoms): 66 s on 16 vCPUs (AMD EPYC).", "RPBE relaxation of a molecule, in VASP, 2 runs (2 atoms): 17 to 28 s each on 16 vCPUs (AMD EPYC).", "RPBE single point of a molecule, in VASP (2 atoms): 13 s on 16 vCPUs (AMD EPYC)."]}